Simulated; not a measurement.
{"material": "amorphous SiO₂/largely crystalline HfO₂ with an oxide layer of 75% Sn and 25% Ce", "family": "dipole layers between amorphous silica and largely crystalline hafnia", "design": {"dopant": "Sn", "codopant": "Ce", "share": 25}, "added_cations_1e14_per_cm2": {"Ce": 1.81, "Sn": 5.44}, "method": "Learned potentials made this structure. NEP89 quenched the two films, and PET-MAD relaxed them, and then, with every mass set to 25 u, melted the middle of the stack at 5000 K, held it at 3200 K for 4.5 ps, cooled it to 1400 K in 9 ps and then to 100 K, and relaxed it. r²SCAN at 500 eV (PAW, Γ point, dipole correction) then relaxed it for up to 12 steps, towards 0.12 eV/Å. Atoms tagged 0 stayed where the potentials put them, and those tagged 2 moved as one body. The undoped stacks' and crystalline oxides' values were calculated beforehand in the DFT code, with the same PAW files. A threshold shift is the vacuum step of a blank, which is the same stack with a layer of HfO₂, less this stack's.", "check_against_measurements": "This method missed its check: for six elements, differences between mean shifts were 0.32 V off, where 0.25 was allowed and predicting no change gives 0.44. That supports a large change's direction, and not its size. The other quantities are unchecked. No measured shift was compared for Ce. No measured shift was compared for Sn.", "limits": "There is no silicon channel, gate metal or fixed charge, and the layer was put at the interface by hand. The potentials have no explicit long-range electrostatics. PET-MAD's energies favour large dipoles more than r²SCAN's do, so it probably exaggerates differences between layers. The slab's free faces can set its gap. The melt's height is fixed by an assumed volume for each oxide, which the added thickness mostly repeats.", "note": "This is one small glass. Its step scatters from glass to glass by 0.6 to 1.2 V, depending on the layer, so only the mean of many is a prediction. A state's shares are as the DFT code divides it among the atoms, and another division would give other shares.", "zero_of_the_shifts": "The blank only adds HfO₂ to HfO₂, which should shift nothing, yet its vacuum step lies 0.26 ± 0.05 V from that of the stack with no layer, for an unknown cause. So the zero of these shifts is unsure by about that much, and those from the blank were mostly more negative than the measured ones. This layer's mean shift is negative from the blank and positive from the stack with no layer, so the calculation doesn't show which way it moves a threshold.", "threshold_shift_of_all_cells_V": {"mean": -0.17, "standard_error": 0.061, "cells": 120, "mean_from_the_stack_with_no_layer": 0.108}, "r2SCAN": {"vacuum_step_hafnia_less_silica_eV": -1.681, "slab_gap_eV": 1.143, "highest_filled_state_shares": {"Si": 0.03, "O": 0.93, "Hf": 0.0, "Sn": 0.0, "Ce": 0.04}, "lowest_empty_state_shares": {"Si": 0.0, "O": 0.04, "Hf": 0.0, "Sn": 0.0, "Ce": 0.95}, "threshold_shift_V": 0.276, "largest_force_left_eV_per_angstrom": 0.429, "dopants": {"Ce": {"effective_coordination_number": 4.51, "oxygen_bond_angstrom": 2.214, "share_of_its_oxygens_on_Si": 0.4, "share_of_its_oxygens_on_Hf": 0.6}, "Sn": {"effective_coordination_number": 4.64, "oxygen_bond_angstrom": 1.997, "share_of_its_oxygens_on_Si": 0.33, "share_of_its_oxygens_on_Hf": 0.54}}, "Si_O_Si_bridges": 41, "oxygens_on_one_Si": 14, "O_O_bonds": 0}, "structure_from_the_learned_potentials": {"cell_angstrom": [10.5, 10.5, 29.0], "elements": "Si O Si O O Si Si O Si O O O O Si O Si O O O O Si O Si O O Si Si Si O O O O Si O O Si O O O Si O O O Si O Si O O O O O O O Si Si O O O O O O O Si Si Si O Si O O Si O O O Hf O O O Hf Hf O Hf O O O O O O O O O O Hf O O O Hf O O O Hf O O O O O Hf O O O Hf O Hf O Hf Hf O Hf O O O O O Hf Hf O Hf Hf O O O Hf O Hf Hf O O Hf O O O Hf O Hf Hf O O O O Sn O Sn O O O O Ce O O O Sn O O Ce O Sn O Sn Sn", "tags": "000011000110111111111010000111101010110101001101010011001110000000001100122111212212122122211111112122112221221221221211122211112212211221222111111111111111111111111111", "positions_angstrom": [[4.75, 7.036, 8.497], [2.42, 5.132, 5.751], [0.911, 1.338, 6.016], [9.968, 1.146, 5.247], [8.377, 0.333, 12.171], [7.605, 5.909, 9.115], [4.015, 5.354, 6.129], [6.361, 6.863, 8.707], [9.177, 10.267, 5.68], [8.755, 9.009, 16.859], [9.689, 10.305, 14.398], [8.077, 5.046, 7.85], [0.071, 8.475, 9.952], [5.25, 0.067, 10.61], [7.201, 5.019, 10.406], [0.782, 8.732, 11.453], [2.757, 4.471, 10.333], [5.76, 4.856, 15.366], [4.53, 0.844, 9.296], [2.324, 8.636, 9.067], [1.541, 4.678, 9.269], [4.184, 5.686, 7.738], [3.2, 8.403, 10.429], [8.884, 2.545, 7.962], [4.571, 6.675, 5.341], [6.017, 2.934, 6.104], [1.333, 4.062, 6.345], [8.326, 0.427, 13.862], [3.86, 9.715, 11.014], [6.618, 3.907, 12.827], [5.487, 0.988, 11.938], [9.097, 10.41, 7.32], [10.49, 4.658, 11.689], [2.568, 8.235, 5.36], [6.12, 9.104, 10.729], [8.727, 3.839, 6.989], [2.14, 7.847, 11.549], [7.96, 7.418, 12.026], [7.56, 3.459, 5.899], [9.364, 7.109, 12.737], [10.188, 4.301, 6.351], [6.838, 0.658, 9.697], [1.618, 2.688, 5.51], [0.97, 7.788, 8.713], [1.236, 6.217, 8.866], [9.008, 1.474, 11.161], [4.386, 8.223, 7.437], [1.279, 4.155, 12.531], [6.209, 0.022, 7.356], [9.551, 0.746, 9.776], [0.701, 8.116, 7.178], [10.209, 9.089, 5.16], [0.194, 4.228, 10.111], [2.756, 3.832, 11.845], [6.171, 10.5, 5.726], [0.667, 1.459, 7.616], [8.72, 7.024, 9.377], [7.966, 2.633, 10.837], [4.184, 7.201, 9.982], [5.818, 1.536, 5.264], [7.659, 10.104, 5.15], [1.819, 3.884, 7.866], [4.148, 8.184, 5.814], [5.887, 1.155, 8.465], [1.2, 8.951, 5.874], [4.926, 4.071, 5.711], [9.696, 1.158, 8.206], [5.078, 9.391, 5.224], [10.144, 8.542, 12.566], [7.626, 4.014, 11.6], [1.77, 10.483, 5.886], [5.759, 2.565, 7.675], [1.053, 9.043, 17.933], [4.294, 2.554, 23.426], [0.293, 9.558, 21.837], [6.661, 4.287, 20.17], [1.388, 2.818, 18.152], [5.399, 9.658, 19.743], [6.959, 7.804, 22.323], [4.212, 7.983, 19.754], [4.296, 6.053, 23.425], [3.15, 0.805, 23.848], [1.161, 8.343, 15.152], [5.592, 7.803, 23.795], [9.218, 6.603, 14.274], [0.295, 6.056, 21.837], [5.544, 9.557, 21.839], [9.439, 6.421, 17.651], [0.34, 4.304, 23.792], [8.069, 2.554, 22.034], [8.072, 6.055, 22.032], [3.935, 4.653, 14.84], [6.712, 7.778, 20.176], [2.835, 2.216, 11.78], [8.972, 10.124, 19.21], [5.416, 6.088, 19.665], [9.424, 4.523, 19.597], [1.03, 0.842, 20.155], [8.4, 4.305, 23.845], [0.118, 6.122, 19.627], [5.541, 2.556, 21.839], [3.152, 7.806, 23.847], [5.199, 2.225, 14.816], [1.523, 7.804, 20.179], [0.29, 2.554, 21.834], [9.545, 2.554, 23.422], [3.149, 4.305, 23.85], [3.379, 6.484, 14.928], [5.591, 4.304, 23.795], [9.548, 9.554, 23.426], [6.723, 0.804, 20.208], [9.544, 6.054, 23.422], [0.343, 0.806, 23.794], [9.548, 5.549, 15.88], [1.708, 4.305, 22.321], [2.822, 9.556, 22.035], [2.726, 4.422, 18.337], [5.544, 6.054, 21.838], [1.76, 1.49, 14.56], [9.455, 7.747, 19.864], [4.016, 6.059, 18.155], [8.402, 0.807, 23.85], [4.296, 9.555, 23.424], [6.958, 0.805, 22.324], [6.926, 6.059, 18.286], [0.259, 9.504, 19.73], [8.029, 7.866, 18.451], [8.147, 4.196, 16.317], [2.819, 2.556, 22.036], [2.822, 6.054, 22.035], [5.367, 2.365, 19.734], [5.592, 0.806, 23.797], [1.708, 0.804, 22.32], [2.76, 7.734, 18.382], [3.654, 8.75, 16.97], [8.07, 9.555, 22.041], [1.71, 7.805, 22.321], [4.247, 0.755, 19.436], [8.401, 7.802, 23.849], [0.342, 7.806, 23.793], [6.958, 4.305, 22.321], [2.944, 3.703, 16.389], [1.126, 2.48, 16.139], [0.166, 2.676, 19.72], [10.454, 6.266, 11.846], [4.175, 4.023, 19.626], [1.194, 10.267, 11.526], [0.333, 4.149, 15.582], [3.119, 8.378, 15.137], [10.381, 0.973, 16.775], [7.787, 4.128, 18.418], [1.44, 4.361, 20.163], [10.243, 2.099, 11.981], [1.507, 6.057, 18.131], [6.942, 10.202, 14.333], [8.042, 8.806, 10.366], [6.443, 2.604, 18.027], [8.978, 2.354, 18.65], [3.749, 9.795, 13.975], [1.378, 1.283, 12.67], [6.561, 9.417, 18.133], [9.035, 4.388, 12.33], [7.966, 0.648, 17.756], [8.24, 1.958, 14.476], [5.227, 0.541, 13.791], [3.81, 4.398, 12.894], [0.007, 9.583, 16.11], [6.873, 3.376, 14.723]]}, "structure_after_r2SCAN": {"cell_angstrom": [10.5, 10.5, 29.0], "elements": "Si O Si O O Si Si O Si O O O O Si O Si O O O O Si O Si O O Si Si Si O O O O Si O O Si O O O Si O O O Si O Si O O O O O O O Si Si O O O O O O O Si Si Si O Si O O Si O O O Hf O O O Hf Hf O Hf O O O O O O O O O O Hf O O O Hf O O O Hf O O O O O Hf O O O Hf O Hf O Hf Hf O Hf O O O O O Hf Hf O Hf Hf O O O Hf O Hf Hf O O Hf O O O Hf O Hf Hf O O O O Sn O Sn O O O O Ce O O O Sn O O Ce O Sn O Sn Sn", "tags": "000011000110111111111010000111101010110101001101010011001110000000001100122111212212122122211111112122112221221221221211122211112212211221222111111111111111111111111111", "positions_angstrom": [[4.75, 7.036, 8.497], [2.42, 5.132, 5.751], [0.911, 1.338, 6.016], [9.968, 1.146, 5.247], [8.132, 0.756, 12.121], [7.731, 6.075, 9.011], [4.015, 5.354, 6.129], [6.361, 6.863, 8.707], [9.177, 10.267, 5.68], [8.526, 9.654, 16.678], [9.272, 10.607, 14.252], [8.077, 5.046, 7.85], [0.06, 8.574, 9.879], [5.013, -0.001, 10.542], [7.534, 5.349, 10.441], [0.763, 8.884, 11.348], [2.746, 4.336, 10.3], [5.569, 5.397, 15.123], [4.496, 0.792, 9.206], [2.345, 8.622, 9.07], [1.534, 4.676, 9.265], [4.184, 5.686, 7.738], [3.16, 8.308, 10.445], [8.884, 2.545, 7.962], [4.571, 6.675, 5.341], [6.017, 2.934, 6.104], [1.333, 4.062, 6.345], [7.929, 0.804, 13.761], [3.778, 9.616, 11.116], [6.599, 4.044, 12.625], [5.37, 1.11, 11.646], [9.097, 10.41, 7.32], [10.455, 4.893, 11.692], [2.568, 8.235, 5.36], [5.954, 9.215, 10.217], [8.727, 3.839, 6.989], [2.024, 7.853, 11.525], [7.951, 7.996, 11.614], [7.56, 3.459, 5.899], [9.19, 7.523, 12.487], [10.188, 4.301, 6.351], [7.035, 0.843, 9.527], [1.618, 2.688, 5.51], [0.97, 7.788, 8.713], [1.302, 6.232, 8.882], [9.048, 1.652, 11.115], [4.386, 8.223, 7.437], [1.284, 4.483, 12.527], [6.209, 0.022, 7.356], [9.592, 0.782, 9.788], [0.701, 8.116, 7.178], [10.209, 9.089, 5.16], [0.18, 4.357, 10.147], [2.735, 4.013, 11.899], [6.171, 10.5, 5.726], [0.667, 1.459, 7.616], [8.776, 7.268, 8.941], [8.139, 2.891, 10.667], [4.153, 7.126, 9.993], [5.818, 1.536, 5.264], [7.659, 10.104, 5.15], [1.819, 3.884, 7.866], [4.148, 8.184, 5.814], [5.887, 1.155, 8.465], [1.2, 8.951, 5.874], [4.926, 4.071, 5.711], [9.696, 1.158, 8.206], [5.078, 9.391, 5.224], [10.195, 8.8, 12.529], [7.752, 4.192, 11.532], [1.77, 10.483, 5.886], [5.759, 2.565, 7.675], [0.808, 9.811, 17.686], [3.903, 3.238, 23.113], [-0.098, 10.242, 21.524], [6.297, 4.967, 19.869], [1.058, 3.47, 17.865], [5.066, 10.345, 19.408], [6.568, 8.488, 22.01], [3.859, 8.671, 19.435], [3.905, 6.737, 23.112], [2.759, 1.489, 23.534], [0.875, 8.836, 15.098], [5.202, 8.486, 23.482], [8.832, 7.022, 13.98], [-0.096, 6.74, 21.524], [5.153, 10.241, 21.526], [9.102, 7.06, 17.392], [-0.05, 4.988, 23.479], [7.678, 3.238, 21.721], [7.681, 6.738, 21.719], [3.739, 5.309, 14.623], [6.347, 8.457, 19.86], [2.904, 2.417, 12.256], [8.627, 10.866, 18.958], [5.06, 6.767, 19.348], [9.08, 5.203, 19.324], [0.706, 1.529, 19.872], [8.009, 4.988, 23.532], [-0.235, 6.813, 19.307], [5.15, 3.239, 21.526], [2.761, 8.489, 23.534], [4.912, 2.75, 14.648], [1.159, 8.473, 19.866], [-0.101, 3.237, 21.522], [9.154, 3.237, 23.109], [2.758, 4.989, 23.537], [3.272, 7.165, 14.495], [5.2, 4.987, 23.482], [9.157, 10.237, 23.112], [6.334, 1.482, 19.914], [9.154, 6.737, 23.109], [-0.048, 1.489, 23.481], [9.273, 6.14, 15.645], [1.318, 4.988, 22.008], [2.431, 10.239, 21.722], [2.373, 5.098, 18.036], [5.153, 6.738, 21.525], [1.27, 1.584, 14.661], [9.104, 8.442, 19.556], [3.669, 6.728, 17.838], [8.011, 1.49, 23.537], [3.905, 10.238, 23.111], [6.568, 1.488, 22.011], [6.574, 6.709, 17.982], [-0.108, 10.208, 19.443], [7.68, 8.532, 18.152], [7.91, 4.758, 16.099], [2.428, 3.239, 21.724], [2.432, 6.737, 21.722], [5.013, 3.023, 19.402], [5.201, 1.49, 23.484], [1.317, 1.488, 22.007], [2.417, 8.418, 18.079], [3.398, 9.389, 16.667], [7.68, 10.239, 21.728], [1.319, 8.488, 22.008], [3.91, 1.425, 19.05], [8.01, 8.486, 23.536], [-0.048, 8.49, 23.48], [6.567, 4.988, 22.008], [2.648, 4.354, 16.094], [0.834, 3.077, 15.908], [-0.188, 3.349, 19.427], [10.188, 6.484, 11.704], [3.824, 4.691, 19.305], [1.309, 10.39, 11.366], [0.051, 4.738, 15.309], [2.805, 8.98, 14.868], [9.972, 1.66, 16.594], [7.449, 4.785, 18.156], [1.084, 5.047, 19.84], [10.351, 2.134, 11.937], [1.163, 6.739, 17.798], [6.465, 10.674, 14.126], [7.929, 9.126, 9.777], [6.103, 3.28, 17.71], [8.613, 3.03, 18.437], [3.25, 10.515, 13.72], [1.398, 1.224, 12.745], [6.248, 10.101, 17.811], [9.098, 4.424, 12.429], [7.684, 1.328, 17.392], [7.877, 2.273, 14.576], [4.85, 1.187, 13.483], [3.822, 4.817, 12.742], [-0.215, 10.271, 15.911], [6.63, 3.833, 14.598]]}, "run_times": ["melt and quench of 2 cells with the learned potential PET-MAD, 64 runs (168 atoms): 2,030 to 7,468 s each on 4 vCPUs (AMD EPYC, Intel Xeon).", "r²SCAN relaxation, 128 runs (168 atoms): 374 to 7,427 s each on 16 vCPUs (AMD EPYC, Intel Xeon).", "HSE06 single point, 3 runs (168 atoms): 549 to 1,929 s each on 16 vCPUs (AMD EPYC, Intel Xeon)."]}